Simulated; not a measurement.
{"formula": "Hf2NbRh", "space_group": "P4/mmm", "property": "optical response and colour of a metal", "method": {"name": "r²SCAN", "program": "dft", "known_error": "In our tests on 21 metals, its reflectance near 633 nm missed the measured one by 4 percentage points in the median, but by 19 to 28 in copper, TiN and AuAl₂, and in an earlier test by 38 in VN."}, "notes": ["The spectrum is that of independent particles, without local fields or spin–orbit coupling. The free electrons' damping isn't calculated, but taken as 0.1 eV. The transitions between bands are smeared by 0.1 eV, and their lifetimes, which would smooth peaks and dips, are left out.", "A reflectance is a flat surface's at normal incidence, and the colour is that of its mirror reflection in daylight. They and ε are means over polarisations. The film is free-standing and has that mean ε, and the sunlight is AM1.5G. The sphere is far smaller than the wavelength, and a value for a range is a mean over photon energy.", "These are the figures of the magnetic order that is given, and can change much with that order. The plasma energy and colour can be far off if the moments are false.", "The lowest plasmon is taken as the first energy at which ε₁ rises through zero with an ε₂ under 2, or under 5 if that zero is sharp. The strongest peak of energy loss can lie far higher. Over 8 eV ε₁ often grazes zero, so the plasmon can be many eV wide, and another zero could have counted. Its energy hasn't been tested against measurement."], "caution": "The crystal's structure or ground state is in some doubt; see the notes after the results.", "values": {"unscreened_plasma_energy_of_free_electrons_eV": 4.73, "least_unscreened_plasma_energy_over_polarisations_eV": 3.41, "polarisation_of_plasmon_and_onset": "across c", "lowest_plasmon_eV": 13.88, "interband_onset_eV": null, "reflectance_percent": {"450 nm": 46, "550 nm": 58, "633 nm": 62, "650 nm": 62}, "permittivity_at_633_nm": {"ε1": -7.0, "ε2": 18}, "interband_ε2": {"0.5 eV": 89, "0.75 eV": 58, "1 eV": 52, "1.25 eV": 39, "1.5 eV": 26, "2 eV": 18, "3 eV": 14, "5 eV": 12}, "plasmonic_quality_−ε1/ε2_at_633_nm": 0.38, "colour_CIELAB": {"L*": 80, "a*": 1, "b*": 11, "C*": 11}, "sunlight_absorbed_by_an_opaque_piece_percent": 36, "daylight_through_a_10_nm_film_percent": 28, "width_of_hyperbolic_range_eV": 0.0, "absorption_of_a_small_sphere_in_water_um2_per_um3": {"400 to 700 nm": 17, "700 to 1350 nm": 3.9}, "mean_interband_ε2_from_800_to_2500_nm": 50}, "structure": {"cell": {"a": 3.273, "c": 6.895}, "sites": [["Hf", "2g", 0, 0, 0.2645], ["Nb", "1c", 0.5, 0.5, 0], ["Rh", "1d", 0.5, 0.5, 0.5]], "relaxed_in": "r²SCAN", "starting_structure": "a calculated one from the Alexandria database"}, "ground_state": {"method": "r²SCAN", "program": "dft", "energy_above_hull_meV_per_atom": 32, "magnetic_order": "antiferromagnetic", "kind_of_order_is_decided_in_this_method": false}, "notes_on_the_results": {"notes": ["The free electrons' plasma energy is 4.73 eV (5.3 across c and 3.4 along c). The plasmon is given for light polarised across c, where the crystal conducts best. That polarisation's ε₁ first rises through zero at 3.12 eV, but with an ε₂ of 10 that is too damped to count as a plasmon. The lowest zero that is sharp, or has little loss, is the plasmon at 13.88 eV.", "Up to 8 eV, the mean ε₂ of the transitions between bands has a local peak of 16 at 4.5 eV. For light polarised across c, the ε₂ of the transitions between bands is already over 1 at 0.3 eV, the lowest energy that is looked at, so no onset is given. A clear window, in which it stays under 1 just above the plasmon, is looked for only where the plasmon lies under 5 eV.", "At 633 nm, by axis, ε is −11 + 18i across c and 1.8 + 20i along c. Depending on the polarisation, it reflects 67% across c and 52% along c, a contrast of 14 points by the unrounded values.", "The absorption of a small sphere of it in water has no strong, clear peak between 0.5 and 5 eV, but rises to 44 μm² per μm³ by 5 eV. The sphere's plasmon needs ε₁ near −3.5 and a small ε₂.", "From 1.71 eV to 3.11 eV, ε₁ is negative for one polarisation and positive for another, and that is the widest of several such stretches. But to count as hyperbolic it has to be larger in size than ε₂ in both, and no such range is 0.05 eV wide. Within that stretch it comes nearest at 2.58 eV, where ε is −3.5 + 11i across c and 4.8 + 15i along c.", "The remaining notes are on the crystal's structure and ground state.", "The magnetic order is undecided, since the lowest states are too close to rank with confidence. DFT often gives a metal weak moments that the real one lacks, so this one's may not be real."]}, "run_times": {"this_property": ["r²SCAN single point with independent-particle optics (8 atoms, 1,400 k-points, 700-point k-mesh for the optics, 169 bands, k·p interpolation between the k-points, spin-polarised): 1.9 min on 16 vCPUs (AMD EPYC)."]}}